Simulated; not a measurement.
{"formula": "NaYbP2S6", "space_group": "P-1", "property": "relaxed structure and ground state", "method": {"name": "MS2", "program": "VASP 6.6.1", "in_general": "The crystal is relaxed with density functional theory in VASP, a plane-wave PAW code, using MS2, a meta-GGA functional, with spin. DFT starts from a learned potential's guess (PET-MAD or PET-OMat) where that lies near the starting structure, and from the starting structure too where the guess goes far. A few collinear magnetic orders are tried wherever a moment survives, and the relaxation keeps the starting symmetry unless such an order lowers it. All this is at 0 K, for perfectly ordered crystals, without zero-point energy, spin–orbit coupling, a Hubbard U or long-range dispersion forces. VASP gives the energies, forces and stresses, and our own optimiser moves the atoms and the cell, with the stress corrected for the finite cutoff. In our tests, runs on one structure settled in states up to 0.17 eV per atom apart, and volumes were up to 8% too small.", "caveats": ["The ground state's runs didn't search the filling of the open d or f shell, so a state of lower energy, perhaps with a gap, may have been missed."]}, "notes": ["Yb's 4f electrons are in the valence. Functionals often place such levels poorly, and we haven't tested MS2 on them."], "caution": "Some of these results are doubtful; see the notes after them.", "values": {"volume_Å3_per_atom": 22.48, "density_g_per_cm3": 3.33, "formation_energy_eV_per_atom": -0.926, "band_gap_eV": 0.06, "least_direct_gap_eV": 0.08, "magnetic_order": "antiferromagnetic", "net_spin_moment_μB_per_formula_unit": 0.0, "largest_atomic_spin_moment_μB": 0.73}, "structure": {"cell": {"a": 6.942, "b": 7.104, "c": 9.136, "alpha": 87.08, "beta": 88.29, "gamma": 88.42}, "sites": [["Na", "2i", 0.0333, 0.1043, 0.212], ["Yb", "2i", 0.4801, 0.618, 0.2496], ["P", "2i", 0.1474, 0.5373, 0.5275], ["P", "2i", 0.4355, 0.8919, 0.9362], ["S", "2i", 0.1506, 0.5371, 0.7477], ["S", "2i", 0.2097, 0.7958, 0.0613], ["S", "2i", 0.1995, 0.7873, 0.4239], ["S", "2i", 0.3299, 0.3362, 0.4501], ["S", "2i", 0.3581, 0.3165, 0.063], ["S", "2i", 0.3667, 0.0204, 0.7433]], "relaxed_in": "MS2", "starting_structure": "a measured one from the Crystallography Open Database", "before_relaxation": {"space_group": "P-1", "cell": {"a": 6.824, "b": 7.037, "c": 9.107, "alpha": 87.17, "beta": 87.62, "gamma": 88.3}, "sites": [["Na", "2i", 0.0317, 0.1023, 0.2323], ["Yb", "2i", 0.4727, 0.6186, 0.2441], ["P", "2i", 0.15, 0.536, 0.5269], ["P", "2i", 0.4341, 0.8913, 0.9355], ["S", "2i", 0.153, 0.5268, 0.7489], ["S", "2i", 0.2023, 0.7959, 0.059], ["S", "2i", 0.2029, 0.7916, 0.4293], ["S", "2i", 0.3329, 0.3335, 0.4425], ["S", "2i", 0.3536, 0.3193, 0.0595], ["S", "2i", 0.3762, 0.0191, 0.7402]]}}, "measured": ["Measured at an unlisted temperature: a = 6.824 Å, b = 7.037 Å, c = 9.107 Å, α = 87.17°, β = 87.62° and γ = 88.30° (Goh et al., Journal of Solid State Chemistry 160, 195, 2001; COD 1526108). The relaxed volume is 3.1% larger. In the measured cell, the relaxed fractional coordinates put every atom within 0.19 Å of its measured place."], "notes_on_the_results": {"notes": ["Relaxed NaYbP₂S₆: space group P-1, 20 atoms in the primitive cell, 22.48 Å³ per atom, 3.33 g/cm³", "Neighbours: Na has 7 S (6 at 2.85 to 3.11 and 1 at 3.54 Å) [1 more S at 3.76 Å]. Yb has 8 S at 2.76 to 3.12 Å. P1 and P2 have 3 S at 2.01 to 2.03 Å and 1 P at 2.20 to 2.21 Å. S1, S3 and S6 have 1 P at 2.01 Å, 1 Yb at 2.76 to 2.81 Å and 1 Na at 2.85 to 3.11 Å. S2 has 1 P at 2.03 Å, 1 Yb at 2.81 Å and 2 Na at 2.87 and 3.10 Å. S4 has 1 P at 2.02 Å, 2 Yb at 2.84 and 3.12 Å and 1 Na at 3.54 Å. S5 has 1 P at 2.03 Å, 2 Yb at 2.96 and 3.06 Å and 1 Na at 3.00 Å. The shortest Yb–P distance is 3.40 Å and Na–P 3.56 Å.", "This relaxation began from a learned potential's guess, far from the starting structure, from which the calculation couldn't be completed.", "Formation energy: −0.926 eV per atom, from bcc Na (space group Im-3m), fcc Yb (space group Fm-3m), black P (space group Cmce; measured enthalpies usually start from red P or else from white P, which lies higher) and orthorhombic S₈ (space group Fddd).", "Magnetism: undecided, since the lowest states are too close to rank with confidence. One has a net moment of 1.0 μB per formula unit, and the results here are for another, which is antiferromagnetic, with no net moment. Spins are opposed in all of the Yb–Yb pairs at 4.81 Å and in all at 4.94 Å. The spins form alternating (001) layers, 4.6 Å apart. The moments within atomic spheres, whose radii are about 0.4 of each atom's shortest bond and so grow with it, are Yb ±0.73, S3 ±0.03 μB.", "This is the lowest state found from six collinear starts (11 more did not converge). On the structure relaxed from parallel spins, rougher runs with fewer k-points give the states these energies in meV per Yb, by the share of Yb–Yb pairs that are opposed: none at 4.81 Å, all at 4.94 Å, all at 6.92 Å and none at 6.94 Å, −1.9; this order (all at 4.81 Å, all at 4.94 Å, all at 6.92 Å and none at 6.94 Å), −1.0; parallel, 0; none at 4.81 Å, none at 4.94 Å, all at 6.92 Å and all at 6.94 Å, +2.9. With the full k-points, and relaxed only where that promised a gain, this state lies 0.6 meV per Yb below parallel spins. Relaxing this order promised next to no gain, so its structure is the one to which the parallel start relaxed. The order that is lowest in the list has no final run to set against this one, so the pattern of the opposed spins is in doubt. The list leaves out further states, from +4.5 up.", "Band gap (MS2): 0.06 eV, indirect, from Γ to the zone-boundary point k = (0.5, 0, 0). The least direct gap is 0.08 eV, at a point near k = (0.19, −0.07, 0). Here k is in the reciprocal axes of the conventional cell."], "on_the_method": {"caveats": ["Relaxing this order promised next to no gain, so its structure is the one to which the parallel start relaxed. The order that is lowest in the list has no final run to set against this one, so the pattern of the opposed spins is in doubt."]}}, "run_times": {"this_calculation": ["VASP, MS2 single point, 10 runs (light settings): from 9.8 min (20 atoms, 60 k-points) to 4.0 h (20 atoms, 60 k-points, spin-polarised) on 16 vCPUs, summing to 17 h.", "VASP, MS2 single point, 2 runs (20 atoms, 108 k-points, spin-polarised): 6.6 to 8.9 h each on 32 vCPUs (AMD EPYC).", "The learned potential PET-OMat, finite-difference Hessian to precondition DFT's relaxation, 3 runs: from 10 s (20 atoms) to 14 s (40 atoms) on 4 vCPUs, summing to 37 s.", "VASP, MS2 relaxation, with its SCF unconverged, 3 runs (20 atoms, spin-polarised): from 2.6 h (24 k-points) to 8.0 h (48 k-points) on 32 vCPUs, summing to 17 h.", "VASP, check of an input that wasn't run, unfinished, 2 runs: 1 to 2 s each on 32 vCPUs.", "VASP, MS2 relaxation (20 atoms, 48 k-points, spin-polarised, 11 steps): 6.0 h on 32 vCPUs (Intel Xeon).", "VASP, MS2 single point, unfinished, 12 runs (spin-polarised): from 6.0 h (40 atoms, 32 k-points, light settings) to 6.0 h (20 atoms, 96 k-points) on 16 vCPUs, summing to 72 h.", "VASP, MS2 single point, unfinished (40 atoms, 54 k-points, spin-polarised): 10 h on 32 vCPUs (AMD EPYC).", "VASP, MS2 relaxation, unfinished (40 atoms, 30 k-points, spin-polarised): 5.0 h on 32 vCPUs (AMD EPYC).", "VASP, MS2 single point with band energies (20 atoms, 108 k-points, bands at 207 k-points, spin-polarised): 7.1 h on 32 vCPUs (AMD EPYC).", "Together these used 3347 vCPU-hours."]}}